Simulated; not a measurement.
{"formula": "Li3Ag3CuF8", "space_group": "C2/m", "property": "relaxed structure and formation energy", "method": {"name": "r²SCAN", "program": "dft", "known_error": "On oxides and halides in our tests, it missed measured formation enthalpies by 0.07 eV per atom and volumes by 1% on average. Its competing phases and elements may have used any of our builds. Put on one zero, their energies agreed within 0.13 meV per atom in nine of ten, but about one magnetic run in fifty ended in another state."}, "notes": ["The hull is built from a list of measured and predicted phases of these elements, in the same method. Most of those were relaxed by a learned potential and then loosely by DFT, which in a few left the potential's cell as it was.", "In our tests the cohesive energies of 22 transition metals missed by 0.4 eV per atom on average, and a compound carries its elements' errors in proportion.", "A label such as Li1 counts that element's sites, in the structure's order.", "The formation energy is relative to bcc Li, fcc Ag, fcc Cu and F₂ molecules.", "Our list of phases has no other structure of this formula, so none was compared.", "Its gap is called direct or indirect in the zone of the magnetic cell, which is twice as large as the crystal's primitive cell and folds its bands.", "r²SCAN can choose the wrong magnetic order, or give one to a crystal that really has none."], "caution": "Some of these results are doubtful; see the notes after them.", "structure": {"cell": {"a": 10.112, "b": 6.005, "c": 7.121, "beta": 124.86}, "sites": [["Li", "2a", 0, 0, 0], ["Li", "4e", 0.25, 0.25, 0], ["Ag", "2d", 0, 0.5, 0.5], ["Ag", "4f", 0.25, 0.25, 0.5], ["Cu", "2b", 0, 0.5, 0], ["F", "4i", 0.2441, 0, 0.1823], ["F", "4i", 0.274, 0, 0.8188], ["F", "8j", 0.0079, 0.2429, 0.8098]], "relaxed_in": "r²SCAN", "before_relaxation": {"source": "a calculated one from the Alexandria database", "space_group": "C2/m", "cell": {"a": 10.325, "b": 6.175, "c": 7.491, "beta": 126.92}, "sites": [["Li", "2a", 0, 0, 0], ["Li", "4e", 0.25, 0.25, 0], ["Ag", "2d", 0, 0.5, 0.5], ["Ag", "4f", 0.25, 0.25, 0.5], ["Cu", "2b", 0, 0.5, 0], ["F", "4i", 0.2522, 0, 0.1815], ["F", "4i", 0.2709, 0, 0.8221], ["F", "8j", 0.0023, 0.24, 0.8134]]}}, "values": {"formation_energy_eV_per_atom": -2.064, "energy_above_hull_meV_per_atom": 42, "cohesive_energy_eV_per_atom": 3.68, "band_gap_eV": 1.23, "gap_is_direct": false, "least_direct_gap_eV": 1.27, "density_g_per_cm3": 5.24, "volume_Å3_per_atom": 11.83, "magnetic_order": "antiferromagnetic", "kind_of_order_is_decided_in_this_method": false, "net_moment_μB_per_formula_unit": 0.0, "dimensions_of_bonding": 3, "is_polar": false, "nearest_neighbours_Å": {"Cu–F": 1.88, "Li–F": 2.01, "Ag–F": 2.26}, "neighbours": {"Li1 and Li2": "6 F at 2.01 to 2.08 Å [LiF₆ octahedron, angles 85 to 95°]", "Ag1 and Ag2": "6 F (2 at 2.26 and 4 at 2.62 to 2.69 Å, the nearest two 180° apart) and 4 Ag at 2.94 to 3.00 Å", "Cu": "6 F (2 at 1.88 and 4 at 2.09 Å) [CuF₆ octahedron, uneven bonds, angles 84 to 96°]", "F1": "3 Li (2 at 2.01 and 1 at 2.03 Å) and 3 Ag (1 at 2.26 and 2 at 2.69 Å)", "F2": "1 Cu at 1.88 Å, 2 Li at 2.08 Å and 2 Ag at 2.62 Å", "F3": "2 Li at 2.01 and 2.02 Å, 1 Cu at 2.09 Å and 2 Ag at 2.26 and 2.66 Å"}, "shortest_distances_of_other_pairs_Å": {"Li–Li": 2.94, "Li–Cu": 2.94, "Li–Ag": 3.32, "Ag–Cu": 3.32}, "lowest_mixture_of_other_formulas": [{"formula": "Ag2CuF4", "space_group": "P2_1/c", "share_of_atoms": 0.467, "formation_energy_eV_per_atom": -1.465, "structure_is_from": "our own calculations"}, {"formula": "LiF", "space_group": "Fm-3m", "share_of_atoms": 0.4, "formation_energy_eV_per_atom": -3.171, "structure_is_from": "the Materials Project"}, {"formula": "AgF", "space_group": "P6_3/mmc", "share_of_atoms": 0.133, "formation_energy_eV_per_atom": -1.159, "structure_is_from": "our own calculations"}], "energy_above_that_mixture_meV_per_atom": 42}, "notes_on_the_results": {"notes": ["DFT reaches this structure both by itself and after a learned potential has taken the relaxation's first steps. No distortion of lower symmetry was looked for, except any that an order of spins or orbitals brings, so the crystal may be unstable against one.", "The lowest orders that were compared lie within 1 meV per magnetic atom of each other, so in this method the crystal would order only below about 10 K, if at all, unless other pairs of spins couple more strongly.", "Through its 6 F, each Li shares edges with 4 Li, 4 Ag and 2 Cu, and corners with 6 Ag. Through its 6 F, each Ag shares edges with 4 Li, 4 Ag and 2 Cu, and corners with 6 Li. Through its 6 F, Cu shares edges with 6 Li and 6 Ag.", "The AgF in the mixture lies 20 meV per atom below a measured form, which is in space group Fm-3m (COD 9008598).", "The magnetic order is undecided, since the lowest states are too close to rank with confidence.", "The gap depends on the order: in r²SCAN and on the same k-points, another state, with a net moment of 1.0 μB per formula unit, has a gap that is 0.17 eV narrower.", "Without a U, the gap in r²SCAN of a compound with moments on an open d shell can be several times too narrow."]}, "run_times": {"relaxation_and_ground_state": ["The learned potential PET-MAD, first guess at the structure, which DFT may not use (15 atoms): 16 s on 4 vCPUs (Intel Xeon).", "r²SCAN single point, 7 runs: from 9 s (15 atoms, 36 k-points, light settings) to 25 s (30 atoms, 18 k-points, spin-polarised, light settings) on 4 vCPUs (Intel Xeon), summing to 1.7 min.", "r²SCAN single point, 7 runs (spin-polarised): from 6 s (15 atoms, 252 k-points) to 25 s (30 atoms, 126 k-points) on 16 vCPUs, summing to 1.8 min.", "r²SCAN relaxation, 2 runs (15 atoms, spin-polarised): 11 s (36 k-points, 6 steps) and 34 s (5×5×5 k-mesh, 10 steps) on 16 vCPUs (Intel Xeon).", "r²SCAN single point with band energies, 2 runs (30 atoms, 126 k-points, spin-polarised): 48 s (bands at 135 k-points) and 91 s (bands at 67 k-points) on 16 vCPUs.", "Together these used 85 vCPU-minutes."]}}